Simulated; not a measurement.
{"formula": "Ag5Al3", "space_group": "P1", "property": "orbital make-up of the electronic states", "method": {"name": "r²SCAN, with Löwdin's projections of the states", "program": "our DFT code", "known_error": "In our tests on 61 crystals, our DFT code and VASP agreed within 0.05 eV on a centre and 1 point on a share nine times in ten, but another choice of orbitals often changes a share by 10 to 60% of itself, and typically moves a centre by 0.1 eV, or by 0.3 for an early metal's d and 0.7 for a metal's p."}, "notes": ["Our DFT code projects the states on free atoms' orbitals, made orthogonal by Löwdin's method, and our own script averages over energy, so counts and shares are approximate.", "A shell's centre is the mean energy of the middle 80% of its filled states, over all its element's atoms, and its marks are the means around their 10% and 90% points. Its count includes its share of the bonds, so a formally empty shell has one too.", "Energies are from the Fermi level, and states are counted down to −12 eV, or −17 for Al 3p. A shell may have gaps between its marks, so its centre is a mean and needn't be a level. Weight in a distant band can pull a mark far out, and the centre too.", "Densities of states are of both spins, and are converged to about 5%, except beside narrow peaks and in dips. Those at the Fermi level are averaged over about 0.1 eV, so beside a steep edge they take in its tail.", "The rest of the states lies in shells that aren't named, such as most elements' outer s, or in no orbital, as between the atoms. Most metals' empty p shells aren't projected on, so their neighbours' counts and shares take in part of that weight."], "values": {"filled_shells": {"Ag 4d": {"electrons_per_atom": 9.8, "centre_eV": -5.64, "lower_mark_eV": -6.9, "upper_mark_eV": -4.2}, "Al 3p": {"electrons_per_atom": 2.6, "centre_eV": -3.97, "lower_mark_eV": -7.7, "upper_mark_eV": -0.7}}, "states_at_the_fermi_level_per_eV_per_atom": 0.23, "mean_states_per_eV_per_atom_in_ranges_from_the_fermi_level": {"−1.5 to 0 eV": 0.27, "−0.3 to 0 eV": 0.24, "0 to 0.3 eV": 0.23, "0 to 1.5 eV": 0.29}, "shares_at_the_fermi_level_percent": {"Al 3p": 51, "Ag 4d": 11, "the rest": 38}, "states_at_the_fermi_level_per_eV_per_atom_of_its_element": {"Ag 4d": 0.041, "Al 3p": 0.3}}, "structure": {"cell": {"a": 4.85, "b": 4.994, "c": 5.789, "alpha": 107.13, "beta": 89.78, "gamma": 101.09}, "sites": [["Ag", "1a", 0, 0, 0], ["Ag", "1a", 0.0044, 0.9908, 0.4866], ["Ag", "1a", 0.4857, 0.9598, 0.7366], ["Ag", "1a", 0.7211, 0.4849, 0.1147], ["Ag", "1a", 0.7368, 0.4692, 0.6102], ["Al", "1a", 0.2293, 0.4831, 0.8656], ["Al", "1a", 0.2349, 0.4898, 0.367], ["Al", "1a", 0.4962, 0.9822, 0.2385]], "relaxed_in": "r²SCAN", "starting_structure": "a calculated one from the Alexandria database"}, "ground_state": {"method": "r²SCAN", "program": "our DFT code", "energy_above_hull_meV_per_atom": 25, "magnetic_order": "none"}, "repeats": [{"of": "the analysis of the shells", "report": ["Our own script projected VASP's r²SCAN states of our DFT code's structure on free atoms' orbitals, made orthogonal by Löwdin's method, so counts and shares are approximate.", "Filled states per atom, of the shells that this analysis covers, with their centre, and in brackets their mean energies around the 10% and the 90% mark: Ag 4d, 9.8 electrons at −5.64 eV (−6.89 to −4.24); Al 3p, 2.6 electrons at −3.98 eV (−7.76 to −0.73).", "Energies are from the Fermi level, and states are counted down to −12 eV, or −17 for Al 3p. A shell may have gaps between its marks, and a little weight in a distant band can pull either one far out."]}, {"of": "the analysis of the Fermi level", "report": ["Our own script projected VASP's r²SCAN states of our DFT code's structure on free atoms' orbitals, made orthogonal by Löwdin's method, so counts and shares are approximate.", "States at the Fermi level, per eV and per atom of each element: Ag 4d 0.042 and Al 3p 0.311. So the states there are 11% Ag 4d, 51% Al 3p and 37% in other orbitals.", "All the states, of both spins, per eV and atom: 0.227 at the Fermi level. Below it they average 0.244 over 0.3 eV and 0.268 over 1.5 eV, and above it 0.227 and 0.290.", "Within 1.5 eV of the Fermi level, and averaged over about 0.1 eV, that density is highest (0.34) at +0.70 eV. It is lowest (0.22) at +0.30 eV."]}], "notes_on_the_results": {"notes": ["Within 1.5 eV of the Fermi level the density of states, per eV and atom and averaged over about 0.1 eV, is highest (0.34) at +1.25 eV. Within 1.5 eV of the Fermi level it is lowest (0.22) at +0.30 eV."]}, "run_times": {"this_property": ["Our DFT code, r²SCAN single point with density of states (8 atoms, 448 k-points, 2,352-point k-mesh for the density of states): 75 s on 16 vCPUs (AMD EPYC)."]}}